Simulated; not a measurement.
{"material": "Sb(0001) on TiO₂(001) (brookite structure)", "family": "metal films on oxides and halides", "design": {"metal": "Sb(0001)", "substrate": "brookite-TiO2(001)"}, "interface": "Sb(0001) on TiO₂(001) (brookite structure)", "metal_structure": "α-arsenic", "model": "A clean film on a clean face, at 0 K. It is strained to a common cell with at least six of its atoms to a layer, and never to a smaller one or a multiple of that, even where the two lattices match, so it usually meets the face at many different sites. The work of adhesion is the work to part them, or twice the metal's surface energy if that is less. The contact angle follows from it by the Young–Dupré equation.", "method": "r²SCAN+rVV10 with PAW at 450 eV, in the DFT code. The learned potential PET-MAD searched for the face's reconstruction and the film's placing, and DFT relaxed the lowest that it found, with the ceramic's lower half held and the film's outer layers rigid. There is no dipole correction. Each material's crystal and surface energy, and an insulator's band edges, were calculated once beforehand, and aren't among this design's timed runs.", "check_against_measurements": {"summary": "The work of adhesion was compared with published wetting, mostly read at second hand (Harding 1970, Ogino 1973, Li 1992, Gladkikh 2015, and others). Nearly all is of liquid drops, whose works were divided by 0.78, the median ratio of the liquids' measured tensions to the calculated surface energies. On 46 pairs, changes were 0.73 J/m² off, against 0.84 for predicting none, but changes of substrate alone were no better than predicting none, and Fe, Co and Ni on silica came out about 1 J/m² too low. So the least change is supported only for a change of metal. A single contact angle, fitted to all pairs, does better, at 0.60. Pairs that reacted in the laboratory were left out, though some are allowed here, such as Ti on MgO. The angle was not scored, and the height and the barrier are unchecked. Three pairs that were found later, on Y₂O₃ and BaTiO₃, were missed by 0.4 to 0.6 J/m², and leave those figures nearly as they are. Only 16 of the listed crystals were compared, so the rest are unchecked, as are films of Sb, Bi and compounds.", "properties": {"work of adhesion": {"bar": "missed, with an error in a change of 0.73 J/m² where at most 0.45 was allowed, and 73% of signs right where 80% were needed", "least_change_taken_as_resolved": "0.8 J/m²"}}, "failed": {"a work of adhesion's change between two substrates": "an error in a change of 0.68 J/m², against a bar of 0.45 and 0.60 for predicting no change"}}, "known_limit": "The work to part is the strained film's, while the metal's surface energy is the unstrained one. The contact angle, the cap on the work of adhesion and any interface energy therefore mix the two, and may be biased where the strain changes the film's area by over 5%, as it does in this cell. The size of that bias wasn't calculated.", "warnings": ["A barrier below about 1 eV may be no barrier at all, since r²SCAN's Fermi level stops near its own conduction edge, which lies up to 0.8 eV below HSE06's.", "There is no Hubbard U, and no spin unless the metal is a magnet, so electrons that pass to the oxide's cations are poorly described."], "work_of_adhesion_J_per_m2": 0.29, "work_to_part_J_per_m2": 0.29, "work_to_part_before_sides_relax_J_per_m2": 0.33, "work_to_part_by_PET_MAD_J_per_m2": 0.14, "given_back_as_sides_relax_J_per_m2": {"film": 0.01, "ceramic": 0.03}, "contact_angle_degrees": 91, "metal_surface_energy_J_per_m2": 0.3, "ceramic_surface_energy_mean_of_both_faces_J_per_m2": 1.31, "first_layer_above_highest_ceramic_atom_angstrom": 2.69, "first_layer_to_nearest_ceramic_atom": {"Sb–O": {"least_angstrom": 3.05, "mean_angstrom": 3.26, "film_atoms": 8, "film_atoms_near_the_least": 6, "near_means_within_angstrom": 0.35}, "Sb–Ti": {"least_angstrom": 3.25, "mean_angstrom": 3.86, "film_atoms": 8, "film_atoms_near_the_least": 2, "near_means_within_angstrom": 0.35}}, "in_the_top_angstrom_of_a_cell_of_the_bare_face": "4 O and 2 Ti", "area_angstrom2": 140.9, "film_principal_strains": [0.0594, 0.0248], "angle_as_laid_between_film_shortest_in_plane_bond_and_face_shortest_repeat_degrees": 30.8, "k_mesh": [3, 2, 1], "electron_barrier_with_HSE06_edges_eV": 0.9, "ceramic_HSE06_gap_on_its_mesh_eV": 3.87, "barrier_range_over_the_middle_atoms_eV": 0.56, "barrier_definition": "The bulk's HSE06 conduction edge, lined up on the electrostatic potential at the slab's middle atoms, less the slab's r²SCAN+rVV10 Fermi level. The range is the span of those atoms' line-ups. That span is between single sites of a thin, relaxed slab, and isn't the mean's error. In 173 test designs the innermost atoms alone moved the mean by at most about 0.25 eV.", "bulk_HSE06_and_r2SCAN_edges_seconds_on_16_CPUs": 169, "crystals": ["TiO₂ is indexed in Pbca, with a = 5.121 Å, b = 9.170 Å, c = 5.443 Å, as DFT relaxed it. It started from the Crystallography Open Database's entry 9009087, which PET-MAD relaxed first.", "Sb is indexed in R-3m, with a = 4.328 Å, c = 11.344 Å, as DFT relaxed it. It started from the Crystallography Open Database's entry 9009655, which PET-MAD relaxed first."], "structure_relaxed_by_PET_MAD": {"cell_angstrom": [[0.0, 9.17, 0.0], [-15.364, 0.0, 0.0], [0.0, 0.0, 32.897]], "elements": ["O", "O", "O", "O", "O", "O", "O", "O", "O", "O", "O", "O", "Ti", "Ti", "Ti", "Ti", "Ti", "Ti", "Ti", "Ti", "Ti", "Ti", "Ti", "Ti", "O", "O", "O", "O", "O", "O", "O", "O", "O", "O", "O", "O", "O", "O", "O", "O", "O", "O", "O", "O", "O", "O", "O", "O", "Ti", "Ti", "Ti", "Ti", "Ti", "Ti", "Ti", "Ti", "Ti", "Ti", "Ti", "Ti", "O", "O", "O", "O", "O", "O", "O", "O", "O", "O", "O", "O", "O", "O", "O", "O", "O", "O", "O", "O", "O", "O", "O", "O", "Ti", "Ti", "Ti", "Ti", "Ti", "Ti", "Ti", "Ti", "Ti", "Ti", "Ti", "Ti", "O", "O", "O", "O", "O", "O", "O", "O", "O", "O", "O", "O", "O", "O", "O", "O", "O", "O", "O", "O", "O", "O", "O", "O", "Ti", "Ti", "Ti", "Ti", "Ti", "Ti", "Ti", "Ti", "Ti", "Ti", "Ti", "Ti", "O", "O", "O", "O", "O", "O", "O", "O", "O", "O", "O", "O", "Sb", "Sb", "Sb", "Sb", "Sb", "Sb", "Sb", "Sb", "Sb", "Sb", "Sb", "Sb", "Sb", "Sb", "Sb", "Sb", "Sb", "Sb", "Sb", "Sb", "Sb", "Sb", "Sb", "Sb", "Sb", "Sb", "Sb", "Sb", "Sb", "Sb", "Sb", "Sb", "Sb", "Sb", "Sb", "Sb", "Sb", "Sb", "Sb", "Sb", "Sb", "Sb", "Sb", "Sb", "Sb", "Sb", "Sb", "Sb"], "positions_angstrom": [[-9.666, 4.658, 5.5], [-4.545, 4.658, 5.5], [-14.787, 4.658, 5.5], [-8.257, 0.072, 5.5], [-3.136, 0.072, 5.5], [-13.378, 0.072, 5.5], [-7.317, 6.68, 5.737], [-2.196, 6.68, 5.737], [-12.438, 6.68, 5.737], [-5.485, 2.095, 5.736], [-0.364, 2.095, 5.736], [-10.606, 2.095, 5.736], [-7.043, 1.218, 6.2], [-1.922, 1.218, 6.2], [-12.164, 1.218, 6.2], [-5.759, 5.803, 6.2], [-0.638, 5.803, 6.2], [-10.88, 5.803, 6.2], [-8.171, 7.882, 6.796], [-3.05, 7.882, 6.796], [-13.292, 7.882, 6.796], [-9.753, 3.297, 6.796], [-4.632, 3.297, 6.796], [-14.874, 3.297, 6.796], [-8.009, 2.518, 7.031], [-2.888, 2.518, 7.031], [-13.13, 2.518, 7.031], [-9.914, 7.103, 7.031], [-4.793, 7.103, 7.031], [-15.035, 7.103, 7.031], [-6.137, 4.498, 7.357], [-1.016, 4.498, 7.357], [-11.258, 4.498, 7.357], [-6.665, 9.082, 7.356], [-1.544, 9.082, 7.356], [-11.786, 9.082, 7.356], [-8.662, 4.518, 8.391], [-3.541, 4.518, 8.391], [-13.784, 4.518, 8.391], [-9.261, 9.103, 8.391], [-4.14, 9.103, 8.391], [-14.382, 9.103, 8.391], [-5.39, 2.433, 8.517], [-0.268, 2.433, 8.517], [-10.511, 2.433, 8.517], [-7.413, 7.018, 8.518], [-2.292, 7.018, 8.518], [-12.535, 7.018, 8.518], [-5.738, 8.009, 8.71], [-0.617, 8.009, 8.71], [-10.86, 8.009, 8.71], [-7.064, 3.425, 8.71], [-1.943, 3.425, 8.71], [-12.186, 3.425, 8.71], [-9.533, 1.182, 9.699], [-4.412, 1.182, 9.699], [-14.654, 1.182, 9.699], [-8.391, 5.767, 9.699], [-3.27, 5.767, 9.699], [-13.512, 5.767, 9.699], [-10.06, 6.699, 9.786], [-4.939, 6.699, 9.786], [-15.182, 6.699, 9.786], [-7.864, 2.114, 9.786], [-2.742, 2.114, 9.786], [-12.985, 2.114, 9.786], [-6.741, 4.675, 9.997], [-1.62, 4.675, 9.997], [-11.862, 4.675, 9.997], [-6.062, 0.09, 9.997], [-0.941, 0.09, 9.997], [-11.183, 0.09, 9.997], [-9.318, 4.662, 11.101], [-4.199, 4.661, 11.108], [-14.435, 4.668, 11.127], [-8.608, 0.077, 11.111], [-3.482, 0.081, 11.101], [-13.726, 0.076, 11.118], [-7.462, 6.702, 11.306], [-2.338, 6.698, 11.298], [-12.579, 6.702, 11.318], [-5.344, 2.117, 11.308], [-0.22, 2.127, 11.317], [-10.468, 2.111, 11.296], [-6.994, 1.184, 11.442], [-1.872, 1.197, 11.442], [-12.124, 1.181, 11.45], [-5.809, 5.774, 11.441], [-0.684, 5.771, 11.45], [-10.927, 5.77, 11.443], [-8.272, 8.003, 12.388], [-3.137, 8.006, 12.372], [-13.4, 7.996, 12.399], [-9.654, 3.405, 12.369], [-4.538, 3.422, 12.386], [-14.768, 3.424, 12.409], [-7.978, 2.392, 12.637], [-2.864, 2.394, 12.65], [-13.094, 2.415, 12.616], [-9.943, 6.976, 12.657], [-4.819, 6.98, 12.631], [-15.08, 7.006, 12.617], [-6.115, 4.504, 12.735], [-0.991, 4.503, 12.748], [-11.233, 4.492, 12.722], [-6.69, 9.082, 12.732], [-1.569, 9.094, 12.726], [-11.813, 9.079, 12.75], [-8.72, 4.467, 13.746], [-3.59, 4.476, 13.764], [-13.83, 4.488, 13.818], [-9.211, 9.057, 13.778], [-4.085, 9.056, 13.748], [-14.332, 9.068, 13.784], [-5.479, 2.506, 14.088], [-0.342, 2.499, 14.115], [-10.571, 2.484, 14.061], [-7.33, 7.079, 14.084], [-2.216, 7.091, 14.072], [-12.472, 7.076, 14.131], [-5.589, 7.851, 14.292], [-0.479, 7.875, 14.312], [-10.733, 7.874, 14.313], [-7.22, 3.279, 14.307], [-2.085, 3.281, 14.313], [-12.298, 3.295, 14.297], [-9.594, 1.215, 14.908], [-4.479, 1.21, 14.873], [-14.711, 1.209, 14.938], [-8.351, 5.797, 14.873], [-3.199, 5.806, 14.89], [-13.427, 5.781, 14.989], [-9.878, 6.678, 15.421], [-4.748, 6.66, 15.41], [-15.018, 6.668, 15.386], [-8.041, 2.075, 15.415], [-2.944, 2.087, 15.418], [-13.142, 2.089, 15.378], [-7.163, 4.651, 15.628], [-2.002, 4.652, 15.632], [-12.143, 4.624, 15.607], [-5.684, 0.055, 15.593], [-0.578, 0.064, 15.635], [-10.804, 0.067, 15.642], [-13.745, 5.612, 18.384], [-13.794, 10.183, 18.394], [-17.618, 7.886, 18.381], [-21.41, 5.643, 18.423], [-17.616, 12.476, 18.403], [-21.427, 10.247, 18.474], [-25.251, 7.926, 18.384], [-25.255, 12.476, 18.353], [-16.341, 5.618, 19.793], [-16.352, 10.168, 19.826], [-20.16, 7.928, 19.858], [-24.004, 5.611, 19.81], [-20.165, 12.526, 19.895], [-24.029, 10.234, 19.848], [-12.475, 7.903, 19.797], [-12.47, 12.485, 19.757], [-11.26, 5.62, 22.105], [-11.26, 10.205, 22.105], [-15.101, 7.913, 22.105], [-18.942, 5.62, 22.105], [-15.101, 12.498, 22.105], [-18.942, 10.205, 22.105], [-22.782, 7.913, 22.105], [-22.782, 12.498, 22.105], [-13.82, 5.62, 23.616], [-13.82, 10.205, 23.616], [-17.661, 7.913, 23.616], [-21.502, 5.62, 23.616], [-17.661, 12.498, 23.616], [-21.502, 10.205, 23.616], [-25.343, 7.913, 23.616], [-25.343, 12.498, 23.616], [-16.381, 5.62, 25.887], [-16.381, 10.205, 25.887], [-20.222, 7.913, 25.887], [-24.063, 5.62, 25.887], [-20.222, 12.498, 25.887], [-24.063, 10.205, 25.887], [-12.54, 7.913, 25.887], [-12.54, 12.498, 25.887], [-11.26, 5.62, 27.397], [-11.26, 10.205, 27.397], [-15.101, 7.913, 27.397], [-18.942, 5.62, 27.397], [-15.101, 12.498, 27.397], [-18.942, 10.205, 27.397], [-22.782, 7.913, 27.397], [-22.782, 12.498, 27.397]]}, "structure_relaxed_by_DFT": {"cell_angstrom": [[0.0, 9.17, 0.0], [-15.364, 0.0, 0.0], [0.0, 0.0, 32.897]], "elements": ["O", "O", "O", "O", "O", "O", "O", "O", "O", "O", "O", "O", "Ti", "Ti", "Ti", "Ti", "Ti", "Ti", "Ti", "Ti", "Ti", "Ti", "Ti", "Ti", "O", "O", "O", "O", "O", "O", "O", "O", "O", "O", "O", "O", "O", "O", "O", "O", "O", "O", "O", "O", "O", "O", "O", "O", "Ti", "Ti", "Ti", "Ti", "Ti", "Ti", "Ti", "Ti", "Ti", "Ti", "Ti", "Ti", "O", "O", "O", "O", "O", "O", "O", "O", "O", "O", "O", "O", "O", "O", "O", "O", "O", "O", "O", "O", "O", "O", "O", "O", "Ti", "Ti", "Ti", "Ti", "Ti", "Ti", "Ti", "Ti", "Ti", "Ti", "Ti", "Ti", "O", "O", "O", "O", "O", "O", "O", "O", "O", "O", "O", "O", "O", "O", "O", "O", "O", "O", "O", "O", "O", "O", "O", "O", "Ti", "Ti", "Ti", "Ti", "Ti", "Ti", "Ti", "Ti", "Ti", "Ti", "Ti", "Ti", "O", "O", "O", "O", "O", "O", "O", "O", "O", "O", "O", "O", "Sb", "Sb", "Sb", "Sb", "Sb", "Sb", "Sb", "Sb", "Sb", "Sb", "Sb", "Sb", "Sb", "Sb", "Sb", "Sb", "Sb", "Sb", "Sb", "Sb", "Sb", "Sb", "Sb", "Sb", "Sb", "Sb", "Sb", "Sb", "Sb", "Sb", "Sb", "Sb", "Sb", "Sb", "Sb", "Sb", "Sb", "Sb", "Sb", "Sb", "Sb", "Sb", "Sb", "Sb", "Sb", "Sb", "Sb", "Sb"], "positions_angstrom": [[-9.666, 4.658, 5.5], [-4.545, 4.658, 5.5], [-14.787, 4.658, 5.5], [-8.257, 0.072, 5.5], [-3.136, 0.072, 5.5], [-13.378, 0.072, 5.5], [-7.317, 6.68, 5.737], [-2.196, 6.68, 5.737], [-12.438, 6.68, 5.737], [-5.485, 2.095, 5.736], [-0.364, 2.095, 5.736], [-10.606, 2.095, 5.736], [-7.043, 1.218, 6.2], [-1.922, 1.218, 6.2], [-12.164, 1.218, 6.2], [-5.759, 5.803, 6.2], [-0.638, 5.803, 6.2], [-10.88, 5.803, 6.2], [-8.171, 7.882, 6.796], [-3.05, 7.882, 6.796], [-13.292, 7.882, 6.796], [-9.753, 3.297, 6.796], [-4.632, 3.297, 6.796], [-14.874, 3.297, 6.796], [-8.009, 2.518, 7.031], [-2.888, 2.518, 7.031], [-13.13, 2.518, 7.031], [-9.914, 7.103, 7.031], [-4.793, 7.103, 7.031], [-15.035, 7.103, 7.031], [-6.137, 4.498, 7.357], [-1.016, 4.498, 7.357], [-11.258, 4.498, 7.357], [-6.665, 9.082, 7.356], [-1.544, 9.082, 7.356], [-11.786, 9.082, 7.356], [-8.662, 4.518, 8.391], [-3.541, 4.518, 8.391], [-13.784, 4.518, 8.391], [-9.261, 9.103, 8.391], [-4.14, 9.103, 8.391], [-14.382, 9.103, 8.391], [-5.39, 2.433, 8.517], [-0.268, 2.433, 8.517], [-10.511, 2.433, 8.517], [-7.413, 7.018, 8.518], [-2.292, 7.018, 8.518], [-12.535, 7.018, 8.518], [-5.738, 8.009, 8.71], [-0.617, 8.009, 8.71], [-10.86, 8.009, 8.71], [-7.064, 3.425, 8.71], [-1.943, 3.425, 8.71], [-12.186, 3.425, 8.71], [-9.533, 1.182, 9.699], [-4.412, 1.182, 9.699], [-14.654, 1.182, 9.699], [-8.391, 5.767, 9.699], [-3.27, 5.767, 9.699], [-13.512, 5.767, 9.699], [-10.06, 6.699, 9.786], [-4.939, 6.699, 9.786], [-15.182, 6.699, 9.786], [-7.864, 2.114, 9.786], [-2.742, 2.114, 9.786], [-12.985, 2.114, 9.786], [-6.741, 4.675, 9.997], [-1.62, 4.675, 9.997], [-11.862, 4.675, 9.997], [-6.062, 0.09, 9.997], [-0.941, 0.09, 9.997], [-11.183, 0.09, 9.997], [-9.31, 4.671, 11.087], [-4.192, 4.665, 11.097], [-14.426, 4.677, 11.123], [-8.616, 0.083, 11.102], [-3.49, 0.088, 11.09], [-13.739, 0.088, 11.118], [-7.47, 6.704, 11.308], [-2.344, 6.701, 11.295], [-12.588, 6.709, 11.324], [-5.335, 2.116, 11.31], [-0.21, 2.128, 11.325], [-10.459, 2.114, 11.291], [-6.986, 1.181, 11.446], [-1.862, 1.2, 11.447], [-12.122, 1.184, 11.458], [-5.816, 5.772, 11.444], [-0.684, 5.771, 11.461], [-10.937, 5.778, 11.445], [-8.302, 7.999, 12.387], [-3.163, 8.0, 12.365], [-13.43, 7.997, 12.412], [-9.625, 3.4, 12.357], [-4.51, 3.418, 12.385], [-14.736, 3.42, 12.419], [-7.949, 2.423, 12.583], [-2.836, 2.423, 12.597], [-13.064, 2.453, 12.551], [-9.971, 7.005, 12.6], [-4.844, 7.007, 12.575], [-15.101, 7.038, 12.563], [-6.099, 4.506, 12.738], [-0.98, 4.502, 12.75], [-11.218, 4.498, 12.719], [-6.704, 9.081, 12.732], [-1.58, 9.095, 12.725], [-11.822, 9.085, 12.75], [-8.702, 4.483, 13.728], [-3.572, 4.486, 13.755], [-13.831, 4.496, 13.832], [-9.229, 9.071, 13.77], [-4.103, 9.072, 13.736], [-14.335, 9.09, 13.813], [-5.448, 2.499, 14.08], [-0.301, 2.493, 14.131], [-10.528, 2.485, 14.038], [-7.368, 7.071, 14.07], [-2.252, 7.084, 14.044], [-12.514, 7.084, 14.131], [-5.624, 7.86, 14.279], [-0.523, 7.924, 14.31], [-10.778, 7.897, 14.303], [-7.19, 3.292, 14.303], [-2.048, 3.293, 14.305], [-12.252, 3.346, 14.283], [-9.601, 1.211, 14.926], [-4.48, 1.195, 14.9], [-14.695, 1.21, 15.011], [-8.365, 5.787, 14.891], [-3.192, 5.801, 14.905], [-13.446, 5.786, 15.028], [-9.91, 6.678, 15.359], [-4.77, 6.648, 15.345], [-15.052, 6.688, 15.317], [-8.014, 2.062, 15.354], [-2.927, 2.085, 15.364], [-13.096, 2.117, 15.3], [-7.152, 4.639, 15.618], [-1.966, 4.644, 15.608], [-12.084, 4.658, 15.564], [-5.716, 0.027, 15.574], [-0.653, 0.072, 15.606], [-10.852, 0.066, 15.616], [-13.767, 5.604, 18.259], [-13.822, 10.175, 18.254], [-17.654, 7.897, 18.281], [-21.398, 5.653, 18.37], [-17.618, 12.466, 18.361], [-21.414, 10.276, 18.408], [-25.2, 7.924, 18.314], [-25.255, 12.481, 18.244], [-16.348, 5.625, 19.723], [-16.351, 10.148, 19.766], [-20.166, 7.943, 19.814], [-23.998, 5.602, 19.763], [-20.159, 12.537, 19.868], [-24.02, 10.251, 19.789], [-12.472, 7.902, 19.667], [-12.488, 12.47, 19.635], [-11.266, 5.622, 21.999], [-11.266, 10.206, 21.999], [-15.107, 7.914, 21.999], [-18.948, 5.622, 21.999], [-15.107, 12.499, 21.999], [-18.948, 10.206, 21.999], [-22.789, 7.914, 21.999], [-22.789, 12.499, 21.999], [-13.827, 5.622, 23.509], [-13.827, 10.206, 23.509], [-17.668, 7.914, 23.509], [-21.509, 5.622, 23.509], [-17.668, 12.499, 23.509], [-21.509, 10.206, 23.509], [-25.35, 7.914, 23.509], [-25.35, 12.499, 23.509], [-16.388, 5.622, 25.78], [-16.388, 10.206, 25.78], [-20.228, 7.914, 25.78], [-24.069, 5.622, 25.78], [-20.228, 12.499, 25.78], [-24.069, 10.206, 25.78], [-12.547, 7.914, 25.78], [-12.547, 12.499, 25.78], [-11.266, 5.622, 27.29], [-11.266, 10.206, 27.29], [-15.107, 7.914, 27.29], [-18.948, 5.622, 27.29], [-15.107, 12.499, 27.29], [-18.948, 10.206, 27.29], [-22.789, 7.914, 27.29], [-22.789, 12.499, 27.29]]}, "run_times": ["search of a film's placings with PET-MAD (192 atoms): 116 s on 16 vCPUs (AMD EPYC).", "r²SCAN+rVV10 relaxation of a slab, 5 runs (48 to 192 atoms): 113 to 783 s each on 16 vCPUs (AMD EPYC, Intel Xeon).", "r²SCAN+rVV10 levels of a slab (192 atoms): 160 s on 16 vCPUs (AMD EPYC)."]}